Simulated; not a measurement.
{"formula": "CrAmI6", "space_group": "C2/m", "property": "band gap", "method": {"name": "HSE06, without phonons or spin–orbit coupling", "program": "our DFT code", "known_error": "We have no test on such magnets, and in our tests on four magnetic dioxides of actinides HSE06 missed the measured gap by 0.3 eV on average."}, "notes": ["The least direct gap is taken within one spin.", "With americium this gap may depend on the code: in our one test, of its diiodide, VASP's was 0.4 eV narrower than our DFT code's.", "HSE06's band edges were sought on its k-mesh, at points where the ground state's bands lie at or near their edges, and where its own levels pointed to a narrower gap. So a place that symmetry doesn't fix is usually taken from those bands, and is only rough.", "HSE06 can hold up moments and open a false gap in a compound that is really a metal, as many with one d electron or a mixed valence are.", "HSE06 with spin–orbit coupling isn't set up here for magnets.", "Spin–orbit coupling, which is left out, splits a partly filled f shell, and may change this gap markedly.", "Coordinates of k are in the reciprocal axes of the conventional cell.", "The remaining notes are on the crystal's structure and ground state.", "Nearly all the compounds of Am from which the hull is built are copies of like elements' compounds, so a missing competing phase is likelier than usual.", "A partly filled 5f shell has several states in r²SCAN, and a calculation can end in one that is up to 0.1 eV per atom above the lowest, with another gap and another ranking of the magnetic orders. In our tests against measurement, r²SCAN bound trivalent americium too weakly, by about 0.8 eV for each Am atom, and tetravalent by 0.4. So it can make americium divalent where it really isn't.", "The ground state's moments on americium are the spins alone, without the orbital moments that spin–orbit coupling brings. In trivalent americium, the usual kind, the orbital moment cancels the spin, so americium may really have no moment.", "r²SCAN puts the filled 5f levels of americium too high and the empty ones too low, which can close a gap, and then makes its magnetic order unreliable.", "r²SCAN+U+rVV10 can choose the wrong magnetic order, or give one to a crystal that really has none."], "caution": "The crystal's structure or ground state is in some doubt; see the notes after the results.", "structure": {"cell": {"a": 7.129, "b": 12.484, "c": 7.287, "beta": 89.79}, "sites": [["Cr", "2a", 0, 0, 0], ["Am", "2c", 0, 0, 0.5], ["I", "4i", 0.3198, 0, 0.782], ["I", "8j", 0.156, 0.1599, 0.2179]], "relaxed_in": "r²SCAN+U+rVV10 (U = 1 eV on Cr)", "starting_structure": "a guess, made by putting other elements into a known structure and scaling its cell"}, "values": {"band_gap_eV": 1.24, "gap_type": "indirect", "valence_top_at": "Γ", "conduction_bottom_at": "near k = (0.27, 0.92, 0.3)", "least_direct_gap_eV": 1.45, "least_direct_gap_at": "near k = (0.65, 0, −0.14)", "band_gap_with_spin_orbit_eV": null, "sizes_of_the_largest_moments_within_atomic_spheres_μB": {"Am": 5.97, "Cr": 3.23}}, "ground_state": {"method": "r²SCAN+U+rVV10", "program": "our DFT code", "energy_above_hull_meV_per_atom": 68, "band_gap_eV": 0.0, "band_gap_with_spin_orbit_eV": 0.0, "magnetic_order": "ferromagnetic", "kind_of_order_is_decided_in_this_method": false}, "notes_on_the_results": {"notes": ["Both edges belong to the majority spin.", "The structure was relaxed as a metal's, since r²SCAN+U+rVV10 leaves it no gap.", "The remaining notes are on the crystal's structure and ground state.", "The magnetic order is undecided, since the lowest states are too close to rank with confidence.", "The gap depends on the order: in r²SCAN+U+rVV10 and on the same k-points, another state, with opposed spins and no net moment, has a gap of 0.23 eV.", "The crystal comes out as a metal with its U, which suits insulators: a U favours moments, and an order of charges or orbitals that would open a gap can be missed.", "Spin–orbit coupling takes the ground state's density of states at the Fermi level from 0.11 to 0.32 per eV per atom."]}, "run_times": {"this_property": ["Our DFT code, HSE06 single point with band energies, 2 runs (8 atoms, 48 k-points, spin-polarised): 13 min (bands at 7 k-points) and 13 min (bands at 9 k-points) on 16 vCPUs (Intel Xeon).", "Our DFT code, HSE06 single point with band energies (8 atoms, 48 k-points, bands at 7 k-points, spin-polarised): 7.0 min on 32 vCPUs (Intel Xeon).", "Our DFT code, PBEsol+U single point, 2 runs (8 atoms, 8 k-points, spin-polarised): 15 s each on 4 vCPUs (Intel Xeon).", "Our DFT code, PBEsol+U search for the lowest filling of the orbitals (8 atoms, 8 k-points, spin-polarised, light settings): 2.3 min on 4 vCPUs (Intel Xeon).", "Together these used 11 vCPU-hours."]}}